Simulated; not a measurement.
{"formula": "Sc5Rh", "space_group": "C2/m", "property": "Bader charges", "method": {"name": "r²SCAN, with Bader's analysis of the density", "program": "our DFT code", "known_error": "In our tests on over 100 crystals, our DFT code's and VASP's mean charges of an element differed by 0.01 e in the median, and by about 0.3 e at most, in perchlorates, where our DFT code's match a calculation with all the electrons."}, "notes": ["Sites are numbered by element in the order of the structure's list, and are given only where an element's atoms differ by 0.05 e or more.", "A Bader charge is not an oxidation state: in a salt it's usually smaller, and in an alloy it also counts how the atoms share the space.", "Our own script averages the atoms' charges, and gives any maximum of the density on a bond between two like atoms of a non-metal or metalloid to those atoms.", "Electrons between the atoms, as in an electride, count as an atom's unless the density has a maximum there."], "caution": "The crystal's structure or ground state is in some doubt; see the notes after the results.", "structure": {"cell": {"a": 11.108, "b": 3.377, "c": 7.592, "beta": 111.1}, "sites": [["Sc", "2a", 0, 0, 0], ["Sc", "4i", 0.3304, 0, 0.2005], ["Sc", "4i", 0.3649, 0, 0.629], ["Rh", "2c", 0, 0, 0.5]], "relaxed_in": "r²SCAN", "starting_structure": "a calculated one from the Alexandria database"}, "values": {"mean_charges_e": {"Sc": 0.58, "Rh": -2.89}, "charges_of_unlike_sites_e": {"Sc1": 0.29, "Sc2": 0.57, "Sc3": 0.73}, "mean_basin_volumes_Å3": {"Sc": 19.8, "Rh": 34.1}}, "ground_state": {"method": "r²SCAN", "program": "our DFT code", "energy_above_hull_meV_per_atom": 58, "magnetic_order": "antiferromagnetic"}, "notes_on_the_results": {"notes": ["The remaining notes are on the crystal's structure and ground state.", "DFT often gives a metal weak moments that the real one lacks, so this one's may not be real."]}, "run_times": {"this_property": ["Our DFT code, r²SCAN single point with Bader charges (12 atoms, 405 k-points, spin-polarised): 1.7 min on 16 vCPUs (AMD EPYC)."]}}